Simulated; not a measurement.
{"formula": "Zr2TaRu", "space_group": "Imm2", "property": "electric field gradients and quadrupole couplings", "method": {"name": "r²SCAN", "program": "dft", "known_error": "In our tests on 74 crystals, 83 quadrupole couplings of various elements lay typically 10% from the measured ones, and within 25% four times in five, though small ones can be far off."}, "notes": ["The gradients are for atoms at rest. Vzz is the tensor's principal value of largest size. A coupling is the size of eQVzz/h, for the isotope's tabulated quadrupole moment Q (Stone, IAEA, INDC(NDS)-0833, 2021). A site's number counts its element's sites in the structure's order.", "Spin–orbit coupling is left out, which can move the gradients at and beside Ta. In our tests it moved some heavy elements' by next to nothing, and Bi's in Bi₂Se₃ by over half."], "caution": "Some of these results are doubtful; see the notes after them.", "structure": {"cell": {"a": 3.263, "b": 4.759, "c": 9.668}, "sites": [["Zr", "2a", 0, 0, 0], ["Zr", "2b", 0, 0.5, 0.231], ["Ta", "2a", 0, 0, 0.4628], ["Ru", "2b", 0, 0.5, 0.7399]], "relaxed_in": "r²SCAN", "starting_structure": "a calculated one from the Alexandria database"}, "values": {"sites": {"Zr1": {"Vzz_1e21_V_per_m2": -1.93, "asymmetry": 0.14, "isotope": "91Zr", "quadrupole_coupling_size_MHz": 8.21, "highest_NQR_line_MHz": 2.45}, "Zr2": {"Vzz_1e21_V_per_m2": -5.39, "asymmetry": 0.69, "isotope": "91Zr", "quadrupole_coupling_size_MHz": 22.9, "highest_NQR_line_MHz": 6.39}, "Ta": {"Vzz_1e21_V_per_m2": 16.6, "asymmetry": 0.46, "isotope": "181Ta", "quadrupole_coupling_size_MHz": 1274, "highest_NQR_line_MHz": 267}, "Ru": {"Vzz_1e21_V_per_m2": 1.97, "asymmetry": 0.09, "Vzz_axis": "along a", "isotope": "101Ru", "quadrupole_coupling_size_MHz": 21.9, "highest_NQR_line_MHz": 6.57}}}, "ground_state": {"method": "r²SCAN", "program": "dft", "energy_above_hull_meV_per_atom": 114, "magnetic_order": "none"}, "notes_on_the_results": {"notes": ["By Löwdin's projections, Ru's d orbitals hold 7.37 electrons, and dxy + dx²−y² − (dxz + dyz)/2 − dz² is +0.02, with z along the axis of Vzz. These counts move charge from anions to cations, so they compare only between sites with like neighbours, and to about 0.03 electron. A positive imbalance makes Vzz more positive, but uneven p orbitals, which aren't counted, often outweigh it.", "At Zr1, Zr2 and Ta, a coarser mesh of k-points may change the gradient by up to a quarter, or by 0.04 × 10²¹ V/m² where it is small."]}, "run_times": {"this_property": ["r²SCAN single point with electric field gradients, 2 runs (4 atoms): 11 s (5,184 k-points) and 57 s (13,824 k-points) on 16 vCPUs.", "r²SCAN single point (4 atoms, 2,880 k-points): 26 s on 4 vCPUs (AMD EPYC).", "Together these used 20 vCPU-minutes."]}}